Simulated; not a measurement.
{"formula": "MgZnMn4S8", "space_group": "I-4m2", "property": "relaxed structure and formation energy", "method": {"name": "r²SCAN", "program": "dft", "known_error": "On magnetic metals in our tests, it missed measured formation enthalpies by 0.08 eV per atom and volumes by 2% on average. Its competing phases and elements may have used any of our builds. Put on one zero, their energies agreed within 0.13 meV per atom in nine of ten, but about one magnetic run in fifty ended in another state."}, "notes": ["A learned potential took the relaxation's first steps, and DFT finished it. No distortion of lower symmetry was looked for, except any that an order of spins or orbitals brings, so the crystal may be unstable against one.", "The hull is built from a list of measured and predicted phases of these elements, in the same method. Most of those were relaxed by a learned potential and then loosely by DFT, which in a few left the potential's cell as it was.", "In our tests the cohesive energies of 22 transition metals missed by 0.4 eV per atom on average, and a compound carries its elements' errors in proportion.", "The states at the Fermi level are averaged over about 0.1 eV.", "A label such as S1 counts that element's sites, in the structure's order.", "Without a U, r²SCAN can turn an insulating sulfide or selenide with moments into a metal, as r²SCAN did GaV₄S₈ in our tests, though most such metals had no gap in HSE06 either.", "r²SCAN can give a metal moments that are too large, or that the real one lacks, and can choose the wrong order."], "caution": "Some of these results are doubtful; see the notes after them.", "structure": {"cell": {"a": 7.39, "c": 9.632}, "sites": [["Mg", "2a", 0, 0, 0], ["Zn", "2c", 0, 0.5, 0.25], ["Mn", "8i", 0.2504, 0, 0.3752], ["S", "8i", 0.2302, 0, 0.6204], ["S", "8i", 0.2759, 0, 0.1325]], "relaxed_in": "r²SCAN", "before_relaxation": {"source": "a calculated one from the Materials Project", "space_group": "F-43m", "cell": {"a": 10.228}, "sites": [["Mg", "4a", 0, 0, 0], ["Zn", "4c", 0.25, 0.25, 0.25], ["Mn", "16e", 0.6252, 0.6252, 0.6252], ["S", "16e", 0.3843, 0.3843, 0.3843], ["S", "16e", 0.8633, 0.8633, 0.8633]]}}, "values": {"formation_energy_eV_per_atom": -0.981, "energy_above_hull_meV_per_atom": 54, "cohesive_energy_eV_per_atom": 3.82, "band_gap_eV": 0.0, "states_at_fermi_level_per_eV_per_atom": 0.28, "unenhanced_sommerfeld_coefficient_mJ_per_K2_per_mol_of_atoms": 0.65, "density_g_per_cm3": 3.57, "volume_Å3_per_atom": 18.78, "magnetic_order": "antiferromagnetic", "kind_of_order_is_decided_in_this_method": false, "net_moment_μB_per_formula_unit": 0.0, "dimensions_of_bonding": 3, "is_polar": false, "nearest_neighbours_Å": {"Mn–S": 2.34, "Zn–S": 2.35, "Mg–S": 2.41}, "neighbours": {"Mg": "4 S at 2.41 Å [MgS₄ tetrahedron, angles 106 to 116°]", "Zn": "4 S at 2.35 Å [ZnS₄ tetrahedron, angles 106 to 116°]", "Mn": "6 S at 2.34 to 2.51 Å [MnS₆ octahedron, angles 84 to 96°]", "S1": "1 Zn at 2.35 Å and 3 Mn (1 at 2.37 and 2 at 2.51 Å)", "S2": "3 Mn (1 at 2.34 and 2 at 2.48 Å) and 1 Mg at 2.41 Å"}, "shortest_distances_of_other_pairs_Å": {"Mn–Mn": 3.55}, "lowest_mixture_of_other_formulas": [{"formula": "MnS2", "space_group": "P-3m1", "share_of_atoms": 0.429, "formation_energy_eV_per_atom": -0.782, "structure_is_by_analogy": true}, {"formula": "MnS", "space_group": "F-43m", "share_of_atoms": 0.286, "formation_energy_eV_per_atom": -1.12, "structure_is_from": "the Materials Project"}, {"formula": "MgS", "space_group": "Fm-3m", "share_of_atoms": 0.143, "formation_energy_eV_per_atom": -1.677, "structure_is_from": "the Materials Project"}, {"formula": "ZnS", "space_group": "F-43m", "share_of_atoms": 0.143, "formation_energy_eV_per_atom": -0.982, "structure_is_from": "the Materials Project"}], "energy_above_that_mixture_meV_per_atom": 54}, "notes_on_the_results": {"notes": ["In a separate calculation of its elastic constants at 0 K, a strain lowered the structure's energy, so it came out mechanically unstable. These values are for it undistorted.", "The crystal's relaxation began in space group F-43m with 14 atoms in the primitive cell, and didn't keep that symmetry.", "Through its 4 S, Mg shares corners with 12 Mn. Through its 4 S, Zn shares corners with 12 Mn. Through its 6 S, Mn shares edges with 6 Mn, and corners with 3 Mg and 3 Zn.", "The formation energy is relative to hcp Mg, hcp Zn, antiferromagnetic δ-Mn (lower in r²SCAN than its usual form) and orthorhombic S₈.", "Another structure of this formula, one from the Materials Project in space group I-4m2 too but with its atoms arranged differently, lies 11 meV per atom below the crystal. That structure has a formation energy of −0.992 eV per atom and 19.1 Å³ per atom, and is listed with 14 atoms in its primitive cell. On its own mesh of k-points, that structure's gap is 0.2 eV in r²SCAN (a full calculation may find another magnetic order, and a gap that differs by about 1 eV).", "The MnS in the mixture lies 45 meV per atom below its usual form, which is in space group Fm-3m (COD 9008675).", "The magnetic order is undecided, since the lowest states are too close to rank with confidence.", "Against the structure on which the magnetic orders were first compared, the lowest one's relaxation strains the crystal by up to 5.8% and shifts atoms by up to 0.05 Å."]}, "run_times": {"relaxation_and_ground_state": ["The learned potential PET-OMat, first guess at the structure, which DFT may not use (14 atoms): 7 s on 4 vCPUs (Intel Xeon).", "r²SCAN single point, 3 runs (14 atoms, spin-polarised): from 12 s (4×4×4 k-mesh) to 23 s (7×7×7 k-mesh) on 4 vCPUs (AMD EPYC), summing to 50 s.", "r²SCAN single point, 7 runs (spin-polarised): from 9 s (14 atoms, 6×6×6 k-mesh, light settings) to 23 s (14 atoms, 7×7×7 k-mesh) on 16 vCPUs (AMD EPYC), summing to 1.9 min.", "r²SCAN relaxation, 2 runs (14 atoms, spin-polarised): 10 s (6×6×6 k-mesh, 5 steps) and 30 s (5×5×5 k-mesh, 8 steps) on 16 vCPUs (AMD EPYC).", "r²SCAN single point with band energies (14 atoms, 7×7×7 k-mesh, bands at 176 k-points, spin-polarised): 38 s on 16 vCPUs (AMD EPYC).", "Together these used 55 vCPU-minutes."]}}